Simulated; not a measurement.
{"formula": "Y3Ni4Sn4", "space_group": "Immm", "property": "electric field gradients and quadrupole couplings", "method": {"name": "r²SCAN", "program": "our DFT code", "known_error": "In our tests on 74 crystals, 83 quadrupole couplings of various elements lay typically 10% from the measured ones, and within 25% four times in five, though small ones can be far off."}, "notes": ["The gradients are for atoms at rest. Vzz is the tensor's principal value of largest size. A coupling is the size of eQVzz/h, for the isotope's tabulated quadrupole moment Q (Stone, IAEA, INDC(NDS)-0833, 2021). A site's number counts its element's sites in the structure's order.", "Spin–orbit coupling is left out, which can move the gradients at and beside Sn. In our tests it moved some heavy elements' by next to nothing, and Bi's in Bi₂Se₃ by over half."], "caution": "Some of these results are doubtful; see the notes after them.", "structure": {"cell": {"a": 4.066, "b": 4.427, "c": 25.169}, "sites": [["Y", "2a", 0, 0, 0], ["Y", "4j", 0.5, 0, 0.3458], ["Ni", "4i", 0, 0, 0.2538], ["Ni", "4j", 0.5, 0, 0.0974], ["Sn", "4i", 0, 0, 0.4438], ["Sn", "4j", 0.5, 0, 0.1961]], "relaxed_in": "r²SCAN", "starting_structure": "a guess, made by putting other elements into a known structure and scaling its cell"}, "values": {"sites": {"Y1": {"Vzz_1e21_V_per_m2": 2.69, "asymmetry": 0.24}, "Y2": {"Vzz_1e21_V_per_m2": -2.32, "asymmetry": 0.41}, "Ni1": {"Vzz_1e21_V_per_m2": 0.67, "asymmetry": 0.13, "Vzz_axis": "along b", "isotope": "61Ni", "quadrupole_coupling_size_MHz": 2.63, "highest_NQR_line_MHz": 1.32}, "Ni2": {"Vzz_1e21_V_per_m2": 3.22, "asymmetry": 0.47, "Vzz_axis": "along a", "isotope": "61Ni", "quadrupole_coupling_size_MHz": 12.6, "highest_NQR_line_MHz": 6.53}, "Sn1": {"Vzz_1e21_V_per_m2": -17.9, "asymmetry": 0.08}, "Sn2": {"Vzz_1e21_V_per_m2": -1.27, "asymmetry": 0.59}}}, "ground_state": {"method": "r²SCAN", "program": "our DFT code", "energy_above_hull_meV_per_atom": 93, "magnetic_order": "none"}, "notes_on_the_results": {"notes": ["At Ni1, a coarser mesh of k-points changes the gradient by 14%.", "By Löwdin's projections, Ni1's d orbitals hold 8.95 electrons, and dxy + dx²−y² − (dxz + dyz)/2 − dz² is +0.02, with z along the axis of Vzz; Ni2's d orbitals hold 8.97 electrons, and dxy + dx²−y² − (dxz + dyz)/2 − dz² is −0.11, with z along the axis of Vzz. These counts move charge from anions to cations, so they compare only between sites with like neighbours, and to about 0.03 electron. A positive imbalance makes Vzz more positive, but uneven p orbitals, which aren't counted, often outweigh it.", "The gradient at Ni1 and Ni2 is less sure than the known error says. In our repeats of gradients over 0.3 × 10²¹ V/m² that passed our other checks, our DFT code's and VASP's sizes differed by over a quarter at 17 of 48 sites of Ni and 12 of 44 of Ir, against 4% of all others.", "At Y1, Y2, Sn1 and Sn2, a coarser mesh of k-points may change the gradient by up to a quarter, or by 0.04 × 10²¹ V/m² where it is small."]}, "run_times": {"this_property": ["Our DFT code, r²SCAN single point with electric field gradients (11 atoms, 880 k-points): 23 s on 16 vCPUs (AMD EPYC).", "Our DFT code, r²SCAN single point with electric field gradients (11 atoms, 392 k-points): 51 s on 4 vCPUs (AMD EPYC).", "Our DFT code, r²SCAN single point (11 atoms, 392 k-points): 82 s on 4 vCPUs (Intel Xeon).", "Together these used 15 vCPU-minutes."]}}